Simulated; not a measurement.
{"formula": "MgAu5Ga", "space_group": "P4/mmm", "property": "orbital make-up of the electronic states", "method": {"name": "r²SCAN, with Löwdin's projections of the states", "program": "our DFT code", "known_error": "In our tests on 61 crystals, our DFT code and VASP agreed within 0.05 eV on a centre and 1 point on a share nine times in ten, but another choice of orbitals often changes a share by 10 to 60% of itself, and typically moves a centre by 0.1 eV, or by 0.3 for an early metal's d and 0.7 for a metal's p."}, "notes": ["Our DFT code projects the states on free atoms' orbitals, made orthogonal by Löwdin's method, and our own script averages over energy, so counts and shares are approximate.", "A shell's centre is the mean energy of the middle 80% of its filled states, over all its element's atoms, and its marks are the means around their 10% and 90% points. Its count includes its share of the bonds, so a formally empty shell has one too.", "Energies are from the Fermi level, and states are counted down to −12 eV, or −17 for Ga 4s and Ga 4p. A shell may have gaps between its marks, so its centre is a mean and needn't be a level. Weight in a distant band can pull a mark far out, and the centre too.", "Densities of states are of both spins, and are converged to about 5%, except beside narrow peaks and in dips. Those at the Fermi level are averaged over about 0.1 eV, so beside a steep edge they take in its tail.", "These states are calculated without spin–orbit coupling, which would split Au 5d."], "caution": "Some of these results are doubtful; see the notes after them.", "values": {"filled_shells": {"Au 5d": {"electrons_per_atom": 9.7, "centre_eV": -4.84, "lower_mark_eV": -6.5, "upper_mark_eV": -3.2}, "Ga 4s": {"electrons_per_atom": 1.3, "centre_eV": -7.45, "lower_mark_eV": -10.0, "upper_mark_eV": -1.4}, "Ga 4p": {"electrons_per_atom": 2.7, "centre_eV": -4.21, "lower_mark_eV": -7.5, "upper_mark_eV": -0.7}}, "states_at_the_fermi_level_per_eV_per_atom": 0.3, "mean_states_per_eV_per_atom_in_ranges_from_the_fermi_level": {"−1.5 to 0 eV": 0.28, "−0.3 to 0 eV": 0.3, "0 to 0.3 eV": 0.3, "0 to 1.5 eV": 0.27}, "shares_at_the_fermi_level_percent": {"Au 5d": 20, "Ga 4p": 18, "Ga 4s": 6, "the rest": 56}, "states_at_the_fermi_level_per_eV_per_atom_of_its_element": {"Au 5d": 0.083, "Ga 4s": 0.12, "Ga 4p": 0.37}}, "structure": {"cell": {"a": 4.231, "c": 7.003}, "sites": [["Mg", "1a", 0, 0, 0], ["Au", "1c", 0.5, 0.5, 0], ["Au", "4i", 0, 0.5, 0.2812], ["Ga", "1d", 0.5, 0.5, 0.5]], "relaxed_in": "r²SCAN", "starting_structure": "a calculated one from the Alexandria database"}, "ground_state": {"method": "r²SCAN", "program": "our DFT code", "energy_above_hull_meV_per_atom": 21, "magnetic_order": "none"}, "notes_on_the_results": {"notes": ["Within 1.5 eV of the Fermi level the density of states, per eV and atom and averaged over about 0.1 eV, is highest (0.31) at +0.10 eV. Within 1.5 eV of the Fermi level it is lowest (0.24) at the lower end of that range.", "The rest of the states lies in shells that aren't named, such as most elements' outer s, or in no orbital, as between the atoms. At the Fermi level it is so large that the named shells are a poor description. Most metals' empty p shells aren't projected on, so their neighbours' counts and shares take in part of that weight."]}, "run_times": {"this_property": ["Our DFT code, r²SCAN single point with density of states (7 atoms, 405 k-points, 2,560-point k-mesh for the density of states): 42 s on 4 vCPUs (AMD EPYC)."]}}